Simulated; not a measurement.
{"formula": "ZrTi2Ni3PdAs4", "space_group": "Pm", "property": "orbital make-up of the electronic states", "method": {"name": "r²SCAN, with Löwdin's projections of the states", "program": "our DFT code", "known_error": "In our tests on 61 crystals, our DFT code and VASP agreed within 0.05 eV on a centre and 1 point on a share nine times in ten, but another choice of orbitals often changes a share by 10 to 60% of itself, and typically moves a centre by 0.1 eV, or by 0.3 for an early metal's d and 0.7 for a metal's p."}, "notes": ["Our DFT code projects the states on free atoms' orbitals, made orthogonal by Löwdin's method, and our own script averages over energy, so counts and shares are approximate.", "A shell's centre is the mean energy of the middle 80% of its filled states, over all its element's atoms, and its marks are the means around their 10% and 90% points. Its count includes its share of the bonds, so a formally empty shell has one too.", "Energies are from the Fermi level, and states are counted down to −12 eV, or −17 for Zr 4d, Ti 3d, As 4s and As 4p. A shell may have gaps between its marks, so its centre is a mean and needn't be a level. Weight in a distant band can pull a mark far out, and the centre too.", "Densities of states are of both spins, and are converged to about 5%, except beside narrow peaks and in dips. Those at the Fermi level are averaged over about 0.1 eV, so beside a steep edge they take in its tail.", "The rest of the states lies in shells that aren't named, such as most elements' outer s, or in no orbital, as between the atoms. Most metals' empty p shells aren't projected on, so their neighbours' counts and shares take in part of that weight."], "values": {"filled_shells": {"Zr 4d": {"electrons_per_atom": 3.1, "centre_eV": -3.18, "lower_mark_eV": -8.0, "upper_mark_eV": -0.8}, "Ti 3d": {"electrons_per_atom": 3.0, "centre_eV": -2.34, "lower_mark_eV": -6.3, "upper_mark_eV": -0.6}, "Ni 3d": {"electrons_per_atom": 8.9, "centre_eV": -2.31, "lower_mark_eV": -4.1, "upper_mark_eV": -1.0}, "Pd 4d": {"electrons_per_atom": 9.2, "centre_eV": -3.94, "lower_mark_eV": -5.7, "upper_mark_eV": -1.8}, "As 4s": {"electrons_per_atom": 1.6, "centre_eV": -12.26, "lower_mark_eV": -13.1, "upper_mark_eV": -8.4}, "As 4p": {"electrons_per_atom": 3.8, "centre_eV": -4.4, "lower_mark_eV": -6.5, "upper_mark_eV": -1.4}}, "states_at_the_fermi_level_per_eV_per_atom": 0.17, "mean_states_per_eV_per_atom_in_ranges_from_the_fermi_level": {"−1.5 to 0 eV": 0.64, "−0.3 to 0 eV": 0.15, "0 to 0.3 eV": 0.56, "0 to 1.5 eV": 0.7}, "shares_at_the_fermi_level_percent": {"Ti 3d": 41, "Ni 3d": 27, "As 4p": 13, "Zr 4d": 11, "Pd 4d": 3, "As 4s": 1, "the rest": 4}, "states_at_the_fermi_level_per_eV_per_atom_of_its_element": {"Zr 4d": 0.2, "Ti 3d": 0.37, "Ni 3d": 0.16, "Pd 4d": 0.064, "As 4s": 0.005, "As 4p": 0.061}}, "structure": {"cell": {"a": 6.33, "b": 3.763, "c": 7.229, "beta": 89.84}, "sites": [["Zr", "1a", 0, 0, 0], ["Ti", "1b", 0.0678, 0.5, 0.6146], ["Ti", "1b", 0.5521, 0.5, 0.4987], ["Ni", "1a", 0.3766, 0, 0.7428], ["Ni", "1a", 0.9115, 0, 0.3691], ["Ni", "1b", 0.1585, 0.5, 0.2543], ["Pd", "1b", 0.6735, 0.5, 0.8788], ["As", "1a", 0.2869, 0, 0.4173], ["As", "1a", 0.7767, 0, 0.667], ["As", "1b", 0.2881, 0.5, 0.9297], ["As", "1b", 0.7691, 0.5, 0.2117]], "relaxed_in": "r²SCAN", "starting_structure": "a calculated one from the Open Quantum Materials Database"}, "ground_state": {"method": "r²SCAN", "program": "our DFT code", "energy_above_hull_meV_per_atom": 23, "magnetic_order": "none"}, "notes_on_the_results": {"notes": ["Within 1.5 eV of the Fermi level the density of states, per eV and atom and averaged over about 0.1 eV, is highest (1.10) at −0.75 eV. Within 1.5 eV of the Fermi level it is lowest (0.14) at −0.05 eV."]}, "run_times": {"this_property": ["Our DFT code, r²SCAN single point with density of states (11 atoms, 300 k-points, 1,782-point k-mesh for the density of states): 75 s on 16 vCPUs (AMD EPYC)."]}}